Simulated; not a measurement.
{"formula": "AlV3O9", "space_group": "C2/c", "property": "point defect", "of": {"defect": "Mg on Al's site"}, "method": {"name": "DD-RSH-CAM supercell at one k-point, with the atoms held where r²SCAN left them after a search in PBEsol, and corrected for its size", "program": "VASP 6.6.1, with our DFT code for the band gap and the permittivities, and pydefect 0.10.1 for the correction", "known_error": "Four deep acceptors' levels were 0.4 to 1.2 eV deeper than measured."}, "notes": ["Charges from +1 to −1 were calculated, in a supercell of 78 atoms whose images lie 9.8 Å apart. There, at one mean-value k-point, away from Γ, VASP relaxed ten defect structures with PBEsol, and then, with r²SCAN, the best at each charge that the defect held. A relaxation stops, often at its first step in the second functional, once it is predicted to gain under 4 meV more in the first or 8 meV in the second, and that gain is counted. One that runs out of steps may have up to 50 meV left. The size correction (after Kumagai and Oba) uses a static permittivity of 8.2 to 9.3 by axis.", "VASP then ran DD-RSH-CAM on three of the defect's structures and on the perfect cell, with the atoms held. Those are the states that were stable in r²SCAN or might become so, and the hybrid hasn't tested any other charge. The valence-band top is the perfect cell's highest level, moved by r²SCAN's step from its k-point to the true top, and the gap of 5.8 eV is DD-RSH-CAM's by our DFT code. DD-RSH-CAM's share of exact exchange falls from 100% at short range to 27% at long range, which is the inverse of the crystal's electronic permittivity, and is half way between at 0.4 Å. Where a band edge is made of d levels whose shell isn't full, DD-RSH-CAM's gap can be far too wide: by 1 to 3 eV in the monoxides from MnO to NiO (Liu et al., 2020, J. Phys.: Condens. Matter 32, 015502). In our tests it is 0.7 eV too wide in TiO₂, whose shell is empty, and in LiCoO₂, whose cobalt has no moment, it is 6.5 eV where HSE06 gives 4.2.", "This Mg has no valence electron left to give once the defect's charge is −1, so at +1 the further holes are on the host's atoms. Only the nearest neighbours are listed, so longer bonds may be left out.", "The remaining notes are on the crystal's structure and ground state.", "In our tests on thirteen oxides of pentavalent V, the gap in r²SCAN was from 13% narrower than the measured one to 30% wider, and more often wider."], "caution": "Some of these results are doubtful; see the notes after them.", "values": {"host_band_gap_eV": 5.76, "stable_charges": [1, 0, -1], "transition_levels": [{"charges": "+1/0", "above_valence_band_eV": 1.37, "below_conduction_band_eV": 4.39}, {"charges": "0/-1", "above_valence_band_eV": 2.25, "below_conduction_band_eV": 3.5}]}, "structure": {"cell": {"a": 13.834, "b": 6.854, "c": 9.838, "beta": 125.85}, "sites": [["Al", "4c", 0.25, 0.25, 0], ["V", "4e", 0, 0.4858, 0.25], ["V", "8f", 0.1248, 0.1031, 0.1823], ["O", "4a", 0, 0, 0], ["O", "8f", 0.0734, 0.3337, 0.1939], ["O", "8f", 0.1033, 0.3762, 0.9076], ["O", "8f", 0.1693, 0.0355, 0.8476], ["O", "8f", 0.2333, 0.1294, 0.1586]], "relaxed_in": "r²SCAN", "starting_structure": "a calculated one from the Alexandria database"}, "ground_state": {"method": "r²SCAN", "program": "our DFT code", "energy_above_hull_meV_per_atom": 7, "magnetic_order": "none"}, "notes_on_the_results": {"notes": ["As the Fermi level rises through the gap, the defect's charge goes from +1 to 0, then −1. (+1/0) lies 1.37 eV above the valence-band top and 4.39 eV below the conduction-band bottom. (0/−1) lies 2.25 eV above the valence-band top and 3.50 eV below the conduction-band bottom.", "Counting from the valence-band top, the study from r²SCAN's energies, in HSE06's gap of 3.9 eV, has (+1/0) unsettled at 0.64 eV; (0/−1) at 0.85 eV. That puts (0/−1) 3.05 eV below HSE06's conduction-band bottom. That study's energy at a charge of 0 isn't plain r²SCAN's, whose self-interaction tends to spread a carrier. The trapped hole's energy is taken from its orbital, as calculated in the same structure without that carrier.", "At a charge of −1, it has 6 O at 2.03 to 2.08 Å, where Al had 6 O at 1.88 to 1.92 Å. At a charge of 0, with one unpaired electron and 90% of the atoms' spin on two O and one V, it has 6 O at 2.00 to 2.11 Å, where Al had 6 O at 1.88 to 1.92 Å. At a charge of +1, it has 6 O at 1.94 to 2.33 Å, where Al had 6 O at 1.88 to 1.92 Å, and lies 0.5 Å off the site, and one O atom has moved 1.0 Å off its site, and two O have formed a bond of 1.43 Å.", "At a charge of 0, DD-RSH-CAM leaves a force of 3.1 eV/Å, net of any in the perfect cell, on an atom, so that state might gain up to some tenths of an eV by relaxing. With self-interaction taken out, the study in r²SCAN traps a hole 0.85 eV from the valence-band top, at a charge of 0. Methods can differ by half an eV or more on such a carrier, even on one structure."]}, "run_times": {"this_property": ["Our DFT code, r²SCAN DFPT permittivity and Born charges with their ground state (26 atoms, 45 k-points, further k-points of its own for the field's response): 22 s on 16 vCPUs (AMD EPYC).", "Our DFT code, RPA@r²SCAN dielectric matrix at one q-point with its ground state (26 atoms, 3 k-points, 1,577 empty bands, 150 eV screening cutoff): 48 s on 16 vCPUs (AMD EPYC).", "Our DFT code, DD-RSH-CAM single point (26 atoms, 30 k-points): 3.1 min on 16 vCPUs (AMD EPYC).", "Our DFT code, DD-RSH-CAM's screened stand-in single point with band energies (26 atoms, 30 k-points, bands at 2 k-points): 3.5 min on 16 vCPUs (AMD EPYC).", "Our DFT code, r²SCAN single point (26 atoms, 30 k-points): 6 s on 4 vCPUs (AMD EPYC 9R45).", "Our DFT code, HSE06 single point with band energies (26 atoms, 30 k-points, bands at 2 k-points): 2.6 min on 16 vCPUs (AMD EPYC).", "Our DFT code, r²SCAN single point with band energies (26 atoms, 60 k-points, bands at 4 k-points): 9 s on 16 vCPUs (AMD EPYC).", "Our DFT code, r²SCAN DFPT Γ-point phonons, permittivity and Born charges with their ground state (26 atoms, 45 k-points, further k-points of its own for the field's response): 61 s on 16 vCPUs (AMD EPYC).", "pydefect, finite-size charge corrections, 18 runs: 1 to 4 s each on 4 vCPUs, summing to 48 s.", "Its runs, timed or not, include those on the perfect crystal, and the semilocal search for the defect's structures."]}}